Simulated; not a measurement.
{"formula": "Tl2CoF4", "space_group": "C2/m", "property": "relaxed structure and formation energy", "method": {"name": "r²SCAN+U (U = 2.3 eV on Co)", "program": "our DFT code", "known_error": "On oxides and halides with a U in our tests, it missed measured formation enthalpies by 0.03 eV per atom and volumes by 1% on average. Its competing phases and elements may have used any of our builds. Put on one zero, their energies agreed within 0.13 meV per atom in nine of ten, but about one magnetic run in fifty ended in another state."}, "notes": ["A learned potential took the relaxation's first steps, and DFT finished it. No distortion of lower symmetry was looked for, except any that an order of spins or orbitals brings, so the crystal may be unstable against one.", "The values with spin–orbit coupling rest on a further run, with no atom moved and the spins started along c. All the others leave it out. In our tests on six compounds, our DFT code and VASP differed by 0.01 eV per atom on average in the coupling's effect on the formation energy.", "The hull is built from a list of measured and predicted phases of these elements, in the same method. Most of those were relaxed by a learned potential and then loosely by DFT, which in a few left the potential's cell as it was.", "The energies of the metals with a U, and of O₂, F₂ and Cl₂, each have a shift that is fitted to measured formation enthalpies.", "In our tests on fluorides of Cr and Co, the method favoured the metal's higher valence by about 0.2 eV per metal atom, which bears on the energy above the hull.", "A label such as F1 counts that element's sites, in the structure's order.", "The formation energy is relative to hcp Tl, Co's fitted energy and F₂'s fitted energy.", "Its gap is called direct or indirect in the zone of the magnetic cell, which is twice as large as the crystal's primitive cell and folds its bands.", "In our tests on five chlorides and bromides, the gap in r²SCAN with a U was up to 1.5 eV too narrow. We have tested no fluoride, whose gap may be several eV too narrow.", "With spin–orbit coupling a gap in r²SCAN+U is usually too narrow, so it needn't be nearer the real one than the gap without.", "r²SCAN+U can choose the wrong magnetic order, or give one to a crystal that really has none.", "With a U, an order of the d orbitals can distort a crystal far more than it really does."], "caution": "Some of these results are doubtful; see the notes after them.", "values": {"formation_energy_eV_per_atom": -2.122, "energy_above_hull_meV_per_atom": 0, "band_gap_eV": 3.21, "gap_is_direct": false, "least_direct_gap_eV": 3.25, "density_g_per_cm3": 7.7, "volume_Å3_per_atom": 16.76, "magnetic_order": "antiferromagnetic", "kind_of_order_is_decided_in_this_method": true, "net_moment_μB_per_formula_unit": 0.0, "formation_energy_with_spin_orbit_eV_per_atom": -2.067, "band_gap_with_spin_orbit_eV": 3.03, "dimensions_of_bonding": 3, "is_polar": false, "nearest_neighbours_Å": {"Co–F": 2.02, "Tl–F": 2.71}, "neighbours": {"Tl": "9 F at 2.71 to 3.13 Å", "Co": "6 F (2 at 2.02 and 4 at 2.06 Å) [CoF₆ octahedron]", "F1": "2 Co at 2.06 Å (180° apart) and 4 Tl (2 at 2.86 and 2 at 2.99 Å)", "F2": "1 Co at 2.02 Å and 5 Tl at 2.71 to 3.13 Å"}, "shortest_distances_of_other_pairs_Å": {"Tl–Co": 3.48, "Tl–Tl": 3.83}, "lowest_mixture_of_other_formulas": [{"formula": "TlCoF3", "space_group": "Pm-3m", "share_of_atoms": 0.714, "formation_energy_eV_per_atom": -2.211, "structure_is_from": "the Materials Project"}, {"formula": "TlF", "space_group": "Pbcm", "share_of_atoms": 0.286, "formation_energy_eV_per_atom": -1.893, "structure_is_from": "the Materials Project"}], "energy_above_that_mixture_meV_per_atom": -2}, "structure": {"cell": {"a": 5.831, "b": 5.805, "c": 7.331, "beta": 108.98}, "sites": [["Tl", "4i", 0.3555, 0, 0.7005], ["Co", "2a", 0, 0, 0], ["F", "4e", 0.25, 0.25, 0], ["F", "4i", 0.1051, 0, 0.2907]], "relaxed_in": "r²SCAN+U (U = 2.3 eV on Co)", "before_relaxation": {"source": "a calculated one from the Materials Project", "space_group": "I4/mmm", "cell": {"a": 4.188, "c": 14.05}, "sites": [["Tl", "4e", 0, 0, 0.3527], ["Co", "2a", 0, 0, 0], ["F", "4c", 0, 0.5, 0], ["F", "4e", 0, 0, 0.1431]]}}, "notes_on_the_results": {"notes": ["In a separate calculation of its elastic constants at 0 K, a strain lowered the structure's energy, so it came out mechanically unstable. These values are for it undistorted.", "The crystal's relaxation began in space group I4/mmm with 7 atoms in the primitive cell, and didn't keep that symmetry.", "Through its 9 F, Tl shares faces with 5 Tl and 4 Co, edges with 4 Tl, and corners with 8 Tl and 1 Co. Through its 6 F, Co shares faces with 8 Tl, and corners with 2 Tl and 4 Co (Co–F–Co 180°).", "Another structure of this formula, one from the Materials Project in space group I4/mmm, lies 1 meV per atom above the crystal, which counts as a tie, and has nearly the same volume.", "Occupations of the d shells' natural orbitals, out of 1 for each spin, with U = 2.3 eV on Co: Co, majority 1.00 × 3, 0.99 × 2 and minority 1.00 × 2, 0.10, 0.08, 0.03.", "The electrons with a U may settle in several states, and this is the lowest that a search found in this cell. The orbitals with a U have less symmetry than the starting structure, and the atoms were free to follow."]}, "run_times": {"relaxation_and_ground_state": ["Our DFT code, r²SCAN+U single point, 3 runs (7 atoms, 72 k-points, spin-polarised): 10 to 15 s each on 4 vCPUs (AMD EPYC), summing to 38 s.", "Our DFT code, r²SCAN+U search for the lowest filling of the orbitals, 3 runs (spin-polarised, light settings): from 11 s (14 atoms, 18 k-points) to 39 s (7 atoms, 30 k-points) on 4 vCPUs (AMD EPYC), summing to 81 s.", "Our DFT code, r²SCAN+U single point, 17 runs: from 5 s (7 atoms, 48 k-points, light settings) to 26 s (28 atoms, 16 k-points, spin-polarised, light settings) on 4 vCPUs (AMD EPYC), summing to 2.9 min.", "Our DFT code, r²SCAN+U relaxation (7 atoms, 72 k-points, spin-polarised, 8 steps): 25 s on 4 vCPUs (AMD EPYC).", "Our DFT code, r²SCAN+U relaxation, 3 runs (spin-polarised): from 11 s (7 atoms, 96 k-points, 7 steps) to 22 s (14 atoms, 160 k-points, 4 steps) on 16 vCPUs (AMD EPYC), summing to 51 s.", "Our DFT code, r²SCAN+U single point with band energies, 3 runs (14 atoms, 160 k-points, spin-polarised): from 12 s (bands at 26 k-points) to 21 s (bands at 114 k-points) on 16 vCPUs (AMD EPYC), summing to 47 s.", "Our DFT code, r²SCAN+U single point with band energies (14 atoms, 24 k-points, bands at 15 k-points, spin-polarised): 14 s on 4 vCPUs (AMD EPYC).", "Our DFT code, r²SCAN+U+SOC single point with band energies, 2 runs (14 atoms, 24 k-points): 16 s (bands at 15 k-points) and 20 s (with a search for the band edges over many further k-points) on 16 vCPUs (AMD EPYC).", "Together these used 58 vCPU-minutes."]}}